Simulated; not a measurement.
{"formula": "ZrTiO4", "space_group": "I4_1md", "property": "refractive index and optical absorption", "method": {"name": "r²SCAN by independent particles, moved to HSE06's gap, without excitons, local fields, phonons or spin–orbit coupling", "program": "dft", "known_error": "In our tests on 54 crystals with direct gaps over 1.2 eV, it missed the refractive index measured below the gap by 3% on average, while Abbe numbers were about a quarter too high, and absorption near the edge was often only half the measured."}, "notes": ["The onsets share the error of HSE06's gap. In our tests on 25 oxides of early transition metals to which it gave 2 to 4 eV, HSE06 missed the measured gap, mostly an edge of absorption, by 0.4 eV on average, and was usually too wide.", "The remaining notes are on the crystal's structure and ground state.", "The gap in r²SCAN is typically 20 to 30% too narrow, by our tests."], "structure": {"cell": {"a": 6.696, "c": 6.219}, "sites": [["Zr", "4a", 0, 0, 0], ["Ti", "4a", 0, 0, 0.4996], ["O", "8b", 0, 0.1915, 0.2669], ["O", "8b", 0, 0.1964, 0.7361]], "relaxed_in": "r²SCAN", "starting_structure": "a calculated one from the Alexandria database"}, "values": {"refractive_index_at_long_wavelengths": 2.25, "electronic_permittivity": 5.04, "refractive_index_at_589_nm": 2.33, "refractive_index_at_589_nm_by_polarisation": {"across c": 2.27, "along c": 2.42}, "birefringence_at_long_wavelengths": 0.143, "birefringence_at_589_nm": 0.151, "abbe_number": 21, "onset_of_direct_absorption_at_1_per_μm_eV": 4.21, "onset_above_band_gap_eV": 0.3, "onset_of_direct_absorption_at_10_per_μm_eV": 4.6, "direct_absorption_at_589_nm_per_μm": 0, "efficiency_of_an_ideal_solar_cell_0.5_μm_thick_by_direct_absorption_percent": 0.0}, "measured": ["Measured on ZrTiO4 (Pbcn): refractive index 2.2 (film, at 500 nm)."], "ground_state": {"method": "r²SCAN", "program": "dft", "energy_above_hull_meV_per_atom": 63, "magnetic_order": "none"}, "notes_on_the_results": {"notes": ["Every transition is moved up by 1.18 eV, which makes the least direct gap 4.10 eV, as in HSE06. The band gap in HSE06 is 3.91 eV, and without phonons nothing is absorbed between the two.", "The transition across r²SCAN's least direct gap, at Γ, is forbidden or nearly so: its Kane energy 2|p|²/m is under 0.01 eV. The first transition at that point whose mean Kane energy is 1 eV or more lies 0.71 eV higher.", "Some polarisation reaches 1 per μm at 4.17 eV, and at 4.35 eV all of them do, a spread of 0.18 eV. By axis, it is first reached at 4.35 eV across c and 4.17 eV along c.", "Up to 11 eV, the mean ε₂, smoothed by 0.1 eV, has peaks of 7.2 at 5.1 eV and 6.0 at 8.2 eV.", "The remaining notes are on the crystal's structure and ground state.", "Another structure of this formula, one from Alexandria in space group P2/c, lies 59 meV per atom below the crystal."]}, "run_times": {"this_property": ["HSE06 single point (12 atoms, 4×4×4 k-mesh): 12 s on 16 vCPUs (AMD EPYC).", "r²SCAN single point with independent-particle optics (12 atoms, 5×5×5 k-mesh, 101 bands, k·p interpolation between the k-points): 49 s on 4 vCPUs (AMD EPYC).", "r²SCAN single point with independent-particle optics (12 atoms, 5×5×5 k-mesh, 1 k-point for the optics, 39 empty bands): 12 s on 4 vCPUs (AMD EPYC).", "Together these used 7.3 vCPU-minutes."]}}